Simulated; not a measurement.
{"material": "amorphous Sb₃₇Ge₂₃Te₄₀", "nominal_atomic_percent": {"Ge": 23.0, "Sb": 37.0, "Te": 40.0}, "how_its_cells_were_made": "A learned potential (a NEP) cooled 6 melts of about 99 atoms (starting temperature 1200 K) at 0.7 K/ps, under 0.3 GPa, and another, PET-MAD, annealed them. VASP, in r²SCAN+rVV10 without spin, then relaxed each glass's atoms and volume at 0 K. The melts were cooled under a load, which was chosen to bring six trial glasses near their measured densities. So fast a quench leaves more disorder than a real glass has, and the composition may really crystallise or unmix.", "cell": "Number 1 of 6. One cell's values scatter about the glass's.", "atoms_in_the_cell": {"Ge": 22, "Sb": 36, "Te": 39}, "structure": {"method": "A learned potential's quench, last relaxed in r²SCAN+rVV10 by our DFT code.", "cubic_cell_side_angstrom": 14.667, "positions_angstrom": {"Ge": [[8.56, 1.28, 4.33], [12.74, 3.13, 0.44], [4.95, 5.9, 6.99], [2.45, 9.86, 9.07], [1.98, 1.51, 6.73], [12.11, 10.42, 0.69], [9.96, 5.21, 3.33], [0.29, 7.31, 5.48], [4.13, 7.91, 5.76], [6.57, 13.34, 14.13], [2.69, 7.48, 9.35], [0.75, 13.14, 0.34], [14.47, 1.68, 12.2], [6.87, 12.29, 3.76], [10.0, 13.75, 0.9], [12.24, 4.69, 2.43], [5.15, 5.35, 3.17], [11.89, 1.44, 11.98], [2.96, 13.26, 3.71], [1.19, 6.36, 7.71], [0.58, 13.21, 4.8], [11.26, 12.58, 4.28]], "Sb": [[4.91, 4.52, 11.04], [6.94, 5.66, 5.17], [2.77, 4.37, 6.89], [6.17, 5.38, 0.69], [8.14, 1.67, 11.69], [0.74, 4.33, 11.59], [3.9, 3.49, 0.34], [3.11, 10.57, 3.44], [8.16, 9.76, 14.43], [5.96, 12.18, 10.22], [9.11, 9.92, 6.63], [13.15, 7.93, 10.03], [13.93, 5.17, 9.16], [12.64, 7.83, 6.72], [5.78, 10.0, 1.45], [1.17, 5.46, 3.24], [13.88, 10.13, 2.72], [3.71, 10.4, 6.74], [10.87, 5.51, 6.02], [0.37, 10.69, 12.23], [7.12, 3.35, 9.6], [4.38, 11.84, 14.38], [10.18, 8.51, 10.22], [5.31, 6.91, 9.43], [14.48, 10.53, 9.32], [6.81, 8.29, 12.31], [0.02, 13.76, 9.17], [8.6, 14.34, 9.66], [10.33, 6.22, 14.52], [14.08, 7.99, 12.81], [10.5, 1.27, 8.24], [3.35, 7.32, 3.23], [4.28, 14.54, 9.72], [4.8, 7.77, 14.41], [12.69, 1.09, 5.89], [13.74, 12.99, 2.53]], "Te": [[8.48, 5.96, 12.37], [13.07, 4.05, 4.88], [2.9, 3.26, 9.56], [0.93, 10.01, 5.39], [3.45, 14.08, 1.23], [0.15, 1.5, 0.17], [5.65, 0.69, 12.73], [8.82, 12.74, 5.69], [11.01, 0.56, 3.33], [7.43, 14.35, 1.8], [10.95, 3.25, 10.28], [6.3, 10.39, 8.12], [0.56, 1.22, 4.41], [1.54, 10.31, 0.98], [12.9, 12.16, 13.51], [2.13, 7.13, 11.86], [5.1, 13.81, 5.12], [13.58, 6.91, 2.11], [14.38, 1.99, 8.3], [12.88, 13.0, 6.63], [6.03, 1.32, 7.94], [6.6, 8.46, 4.83], [1.74, 5.26, 0.39], [10.68, 10.92, 8.8], [10.52, 1.95, 14.23], [1.34, 14.22, 11.7], [2.47, 13.45, 7.69], [8.69, 12.23, 13.03], [9.03, 2.96, 6.46], [3.96, 2.99, 3.15], [9.03, 7.06, 8.18], [11.23, 13.83, 10.82], [11.16, 8.77, 13.48], [8.38, 3.29, 2.54], [3.71, 10.74, 11.21], [9.96, 11.23, 2.06], [12.84, 4.77, 13.0], [11.29, 9.29, 4.73], [8.9, 7.3, 2.07]]}}, "density": {"method": "The volume that VASP's r²SCAN+rVV10 gave after the learned potential's quench.", "known_error": "It was about 4% under the measured density in 32 chalcogenide glasses and films.", "g_per_cm3": 5.77}, "thermal_conductivity": {"method": "Calculated by the harmonic theory of Allen and Feldman, in r²SCAN+rVV10 without spin, by our plane-wave PAW DFT code. That relaxed the cell's atoms again at its volume, to 0.003 eV/Å, and found its force constants by perturbation theory, at 300 eV and Γ. They were interpolated to 4×4×4 wavevectors. The long-ranged forces of the Born charges are left out in this cell, where the filled and empty levels at that k-point, which may be a defect's, lie within 0.5 eV, and the levels there are smeared by 0.05 eV. A mode's diffusivity sums its couplings to the others by the heat flux, and we gave that sum's delta function a Gaussian's standard deviation of 0.31 meV, which is four spacings of the lower half of the modes. The modes have Bose–Einstein statistics, and the structure is frozen at every temperature. Anharmonicity, the long free paths of sound waves, any electrons' heat and a film's interfaces are left out.", "known_error": "It usually reads low, and it failed its check on changes. For about 35 chalcogenide glasses and films at room temperature, it gave a median of about 0.75 of the measured value, and 0.6 to 1.15 for eight in ten. Most bulk selenides read about 0.7, as did Ge₂Sb₂Te₅, the best-measured film, while one laboratory's films and two Te-rich glasses mostly read high. It followed the changes among bulk Ge–Ga–Se glasses, but among like tellurides it did worse than assuming none. Other temperatures are unchecked, and many such glasses soften or crystallise below 600 K.", "cautions": ["Some of these results are doubtful; see the notes after them."], "at_300_k_w_per_m_k": 0.163, "along_x_y_and_z_at_300_k_w_per_m_k": [0.168, 0.159, 0.162], "by_temperature_w_per_m_k": {"100 K": 0.153, "150 K": 0.159, "200 K": 0.161, "250 K": 0.162, "300 K": 0.163, "400 K": 0.164, "500 K": 0.164, "600 K": 0.164}, "notes_on_the_results": {"cautions": ["In this cell, some interpolated modes away from Γ are imaginary, and are left out."]}}, "run_times": ["r²SCAN+rVV10 relaxation, perturbation theory and Allen–Feldman sums in our DFT code (97 atoms): 1,035 s on 16 vCPUs (AMD EPYC)."]}